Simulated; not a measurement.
{"formula": "SrCuZrS3", "space_group": "Cmcm", "property": "a calculation that gave no result", "of": {"calculation": "magnetocrystalline anisotropy", "settings": {"functional": "r2SCAN", "self-consistent": false}}, "method": {"name": "magnetocrystalline anisotropy, for the crystal as relaxed in r²SCAN", "program": "dft"}, "caution": "The crystal's structure or ground state is in some doubt; see the notes after the results.", "structure": {"cell": {"a": 3.787, "b": 13.066, "c": 9.789}, "sites": [["Sr", "4c", 0, 0.2462, 0.25], ["Cu", "4c", 0, 0.5277, 0.25], ["Zr", "4a", 0, 0, 0], ["S", "4c", 0, 0.9242, 0.25], ["S", "8f", 0, 0.3667, 0.5625]], "relaxed_in": "r²SCAN", "starting_structure": "a calculated one from the Alexandria database"}, "ground_state": {"method": "r²SCAN", "program": "dft", "energy_above_hull_meV_per_atom": 105, "magnetic_order": "ferromagnetic", "kind_of_order_is_decided_in_this_method": false}, "notes_on_the_results": {"notes": ["The anisotropy is not settled, since the spins' response to spin–orbit coupling could not be solved.", "The remaining notes are on the crystal's structure and ground state.", "The magnetic order is undecided, since the lowest states are too close to rank with confidence. DFT often gives a metal weak moments that the real one lacks, so this one's may not be real."]}, "run_times": {"this_calculation": ["r²SCAN single point with force-theorem magnetic anisotropy, stopped by an error (12 atoms, 192 k-points, spin-polarised): 68 s on 16 vCPUs (Intel Xeon)."]}}